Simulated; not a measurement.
{"formula": "La3ZnO", "space_group": "Imma", "property": "relaxed structure and formation energy", "method": {"name": "r²SCAN+rVV10", "program": "dft", "known_error": "On compounds with a large volume per atom in our tests, it missed measured formation enthalpies by 0.06 eV per atom and volumes by 1.7% on average. Its competing phases and elements may have used one too. Put on one zero, their energies agreed within 0.13 meV per atom in nine of ten, but about one magnetic run in fifty ended in another state."}, "notes": ["The hull is built from a list of measured and predicted phases of these elements, in the same method. Most of those were relaxed by a learned potential and then loosely by DFT, which in a few left the potential's cell as it was.", "The states at the Fermi level are averaged over about 0.1 eV.", "A label such as La1 counts that element's sites, in the structure's order.", "The formation energy is relative to double hcp La, hcp Zn and O₂ molecules.", "Our list of phases has no other structure of this formula, so none was compared."], "values": {"formation_energy_eV_per_atom": -1.378, "energy_above_hull_meV_per_atom": 14, "cohesive_energy_eV_per_atom": 4.82, "band_gap_eV": 0.0, "states_at_fermi_level_per_eV_per_atom": 0.62, "unenhanced_sommerfeld_coefficient_mJ_per_K2_per_mol_of_atoms": 1.47, "density_g_per_cm3": 6.66, "volume_Å3_per_atom": 24.85, "magnetic_order": "none", "dimensions_of_bonding": 3, "is_polar": false, "nearest_neighbours_Å": {"La–O": 2.52, "La–Zn": 3.06}, "neighbours": {"La1": "2 O at 2.55 Å (157° apart), 3 Zn (1 at 3.06 and 2 at 3.63 Å) and 8 La at 3.58 Å", "La2": "2 O at 2.52 Å (164° apart), 4 Zn (2 at 3.25 and 2 at 3.82 Å) and 8 La (2 at 3.53, 4 at 3.58 and 2 at 3.59 Å)", "Zn": "12 La at 3.06 to 3.88 Å", "O": "6 La (4 at 2.52 and 2 at 2.55 Å) [OLa₆ octahedron]"}, "lowest_mixture_of_other_formulas": [{"formula": "La2Zn", "space_group": "I4/mmm", "share_of_atoms": 0.6, "formation_energy_eV_per_atom": -0.233, "structure_is_by_analogy": true}, {"formula": "LaO", "space_group": "Fm-3m", "share_of_atoms": 0.4, "formation_energy_eV_per_atom": -3.13, "structure_is_from": "the Materials Project"}], "energy_above_that_mixture_meV_per_atom": 14}, "structure": {"cell": {"a": 7.172, "b": 9.995, "c": 6.932}, "sites": [["La", "4e", 0, 0.25, 0.072], ["La", "8g", 0.25, 0.5342, 0.25], ["Zn", "4e", 0, 0.25, 0.513], ["O", "4a", 0, 0, 0]], "relaxed_in": "r²SCAN+rVV10", "before_relaxation": {"source": "a calculated one from the Alexandria database", "space_group": "Imma", "cell": {"a": 7.152, "b": 10.066, "c": 7.035}, "sites": [["La", "4e", 0, 0.25, 0.0561], ["La", "8g", 0.25, 0.5273, 0.25], ["Zn", "4e", 0, 0.25, 0.5079], ["O", "4a", 0, 0, 0]]}}, "notes_on_the_results": {"notes": ["DFT reaches this structure both by itself and after a learned potential has taken the relaxation's first steps. No distortion of lower symmetry was looked for, except any that an order of spins or orbitals brings, so the crystal may be unstable against one.", "No lower state came from starting with parallel spins."]}, "run_times": {"relaxation_and_ground_state": ["The learned potential PET-MAD, first guess at the structure, which DFT may not use (10 atoms): 11 s on 4 vCPUs (Intel Xeon).", "r²SCAN+rVV10 single point, 5 runs (10 atoms): from 6 s (5×5×5 k-mesh, light settings) to 39 s (48 k-points, spin-polarised) on 4 vCPUs, summing to 96 s.", "r²SCAN+rVV10 single point (10 atoms, 7×7×7 k-mesh): 10 s on 16 vCPUs (AMD EPYC).", "r²SCAN+rVV10 relaxation, 2 runs (10 atoms, 5 steps): 11 s (72 k-points) and 15 s (180 k-points) on 16 vCPUs (AMD EPYC).", "r²SCAN+rVV10 single point with band energies (10 atoms, 192 k-points, bands at 176 k-points): 18 s on 16 vCPUs (AMD EPYC).", "Together these used 22 vCPU-minutes."]}}